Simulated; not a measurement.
{"formula": "TlCdTeCl", "space_group": "P3m1", "property": "orbital make-up of the electronic states", "method": {"name": "r²SCAN+rVV10, with Löwdin's projections of the states", "program": "our DFT code", "known_error": "In our tests on 61 crystals, our DFT code and VASP agreed within 0.05 eV on a centre and 1 point on a share nine times in ten, but another choice of orbitals often changes a share by 10 to 60% of itself, and typically moves a centre by 0.1 eV, or by 0.3 for an early metal's d and 0.7 for a metal's p."}, "notes": ["Our DFT code projects the states on free atoms' orbitals, made orthogonal by Löwdin's method, and our own script averages over energy, so counts and shares are approximate.", "A shell's centre is the mean energy of the middle 80% of its filled states, over all its element's atoms, and its marks are the means around their 10% and 90% points. Its count includes its share of the bonds, so a formally empty shell has one too.", "In our tests against measurement (in arXiv:1505.05245 and arXiv:2007.11150), r²SCAN put the d states of Zn and Cd 1.6 to 3.2 eV too high.", "Energies are from the valence-band top, and states are counted down to −17 eV. A shell may have gaps between its marks, so its centre is a mean and needn't be a level. Weight in a distant band can pull a mark far out, and the centre too.", "The shares of the highest filled and the lowest empty state are means over any states that are degenerate with them. Those within 0.3 eV can differ, since a flatter band nearby can outweigh that state.", "The rest of the states lies in shells that aren't named, such as most elements' outer s, or in no orbital, as between the atoms. Most metals' empty p shells aren't projected on, so their neighbours' counts and shares take in part of that weight.", "These states are calculated without spin–orbit coupling, which would split Te 5p and Tl 6p.", "The remaining notes are on the crystal's structure and ground state.", "Without spin–orbit coupling, the gap in r²SCAN+rVV10 of a halide of Tl or Pb is typically about 10% too narrow.", "With spin–orbit coupling a gap in r²SCAN+rVV10 is usually too narrow, so it needn't be nearer the real one than the gap without."], "structure": {"cell": {"a": 4.585, "c": 7.486}, "sites": [["Tl", "1a", 0, 0, 0], ["Cd", "1b", "1/3", "2/3", 0.4475], ["Te", "1c", "2/3", "1/3", 0.318], ["Cl", "1b", "1/3", "2/3", 0.7881]], "relaxed_in": "r²SCAN+rVV10", "starting_structure": "a calculated one from the Alexandria database"}, "values": {"filled_shells": {"Tl 6s": {"electrons_per_atom": 2.0, "centre_eV": -4.13, "lower_mark_eV": -5.3, "upper_mark_eV": -0.7}, "Tl 6p": {"electrons_per_atom": 0.9, "centre_eV": null, "lower_mark_eV": null, "upper_mark_eV": -0.9}, "Cd 4d": {"electrons_per_atom": 10.0, "centre_eV": -8.02, "lower_mark_eV": -8.2, "upper_mark_eV": -7.7}, "Te 5s": {"electrons_per_atom": 1.8, "centre_eV": -10.32, "lower_mark_eV": -10.8, "upper_mark_eV": -7.0}, "Te 5p": {"electrons_per_atom": 4.9, "centre_eV": -1.48, "lower_mark_eV": -4.1, "upper_mark_eV": -0.4}, "Cl 3p": {"electrons_per_atom": 5.5, "centre_eV": -2.94, "lower_mark_eV": -4.7, "upper_mark_eV": -1.6}}, "shares_within_0.3_eV_of_the_valence_band_top_percent": {"Te 5p": 72, "Tl 6s": 11, "Cl 3p": 8, "Tl 6p": 3, "Cd 4d": 2, "the rest": 3}, "shares_within_0.3_eV_of_the_conduction_band_bottom_percent": {"Tl 6p": 32, "Te 5s": 16, "Te 5p": 9, "Cl 3p": 3, "Tl 6s": 1, "the rest": 39}, "shares_of_the_highest_filled_state_percent": {"Te 5p": 63, "Tl 6s": 16, "Cl 3p": 12, "Tl 6p": 3, "Cd 4d": 2, "the rest": 4}, "shares_of_the_lowest_empty_state_percent": {"Tl 6p": 34, "Te 5s": 17, "Te 5p": 8, "Cl 3p": 2, "the rest": 39}}, "ground_state": {"method": "r²SCAN+rVV10", "program": "our DFT code", "energy_above_hull_meV_per_atom": 63, "magnetic_order": "none"}, "notes_on_the_results": {"notes": ["Part of Tl 6p lies far down, among the s bands, which pull its lower mark down to −13.6 eV, and can pull its centre too, which comes out at −4.31 eV, so neither is given as a value."]}, "run_times": {"this_property": ["Our DFT code, r²SCAN+rVV10 single point with density of states (4 atoms, 196 k-points, 1,568-point k-mesh for the density of states): 13 s on 16 vCPUs (Intel Xeon)."]}}